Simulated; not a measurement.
{"material": "amorphous Zr₀.₇Ti₀.₃O₁.₂₂N₀.₅₂ on monolayer WSe₂", "family": "amorphous insulators on monolayer channels", "design": {"channel": "WSe2", "host": "Zr", "guest": "Ti", "share": 0.3, "nitrogen": 0.3}, "what": "one cell of amorphous Zr₀.₇Ti₀.₃O₁.₂₂N₀.₅₂", "formula": "Ti11Zr27N20O46", "method": "Quenched from the melt with the learned potential PET-MAD, which also gave the vibrations, and relaxed with its cell in r²SCAN (our DFT code). The gap with vibrations is from one snapshot, so its difference from the gap at rest is noisy. A gap is at Γ. It passes over one filled level for every 20 anions, and up to as many empty ones that are spread over fewer than ten atoms. The optical permittivity is from r²SCAN in VASP.", "check_against_measurements": {"summary": "This method failed its check, against 20 barriers for holes by photoemission on MoS₂ and WS₂ of one or more layers. A change of insulator was 1.31 eV off (root mean square), where 0.5 was allowed and predicting no change gives 1.28. The values were 1.0 eV off, and the worst, one each of TiO₂ and ZnO, 2.5 eV. Three changes of channel on silica were 0.95 eV off, against 0.57. Six conduction edges by internal photoemission were from 0.4 eV too low to 1.4 eV too high. These figures are from before hydrogen was tethered to the anions in the melt. The channel's gap, which the barrier for electrons subtracts, is unchecked, as are the density, the permittivity and the bonds.", "properties": {}}, "caveats": ["By our own rule, a cell is partly crystallised if its cations' strongest Bragg peak is over half a perfect crystal's. Glassy ones have 0.15 to 0.4 of it, and some lie between.", "The hybrid's gaps of these glasses can miss those of real films by about 2 eV either way. Silica's is 9.9 eV against a measured 8.9 (Afanas'ev and Stesmans, 2000)."], "quench_ps": 13.8, "partly_crystallised": false, "density_g_cm3": 5.11, "optical_permittivity_zz": 5.744, "gap_ev": {"r2scan": 2.748, "hse06": 3.601, "dielectric_dependent_pbe0": 3.741, "dielectric_dependent_pbe0_with_vibrations": 3.673}, "cations": {"Ti": {"anions_around": 5.545, "median_bond_angstrom": 1.956}, "Zr": {"anions_around": 6.407, "median_bond_angstrom": 2.161}}, "largest_force_left_ev_angstrom": 0.036, "structure_from_learned_potential": {"lattice_angstrom": [[10.923, 0.0, 0.0], [0.0, 10.923, 0.0], [0.0, 0.0, 10.923]], "sites_fractional": [["O", 0.6583, 0.832, 0.1459], ["O", 0.3087, 0.1322, 0.0861], ["O", 0.9113, 0.0049, 0.1218], ["O", 0.7038, 0.1828, 0.2011], ["N", 0.4661, 0.3708, 0.2515], ["O", 0.9084, 0.4855, 0.9446], ["Zr", 0.6302, 0.8433, 0.8127], ["Zr", 0.3418, 0.2465, 0.9385], ["Zr", 0.7121, 0.5849, 0.6123], ["O", 0.1141, 0.1138, 0.6145], ["Zr", 0.2407, 0.0099, 0.4946], ["O", 0.3598, 0.8095, 0.2386], ["N", 0.4179, 0.9146, 0.0416], ["Zr", 0.5, 0.5517, 0.9198], ["Zr", 0.9434, 0.2505, 0.592], ["O", 0.8147, 0.0396, 0.3556], ["Ti", 0.9267, 0.6401, 0.8664], ["O", 0.9137, 0.349, 0.1942], ["N", 0.931, 0.9886, 0.8809], ["O", 0.4542, 0.8376, 0.7335], ["Ti", 0.6966, 0.3174, 0.4684], ["Ti", 0.1418, 0.6852, 0.9878], ["Zr", 0.2953, 0.7443, 0.4061], ["O", 0.1833, 0.3434, 0.0609], ["N", 0.9524, 0.821, 0.6474], ["N", 0.4315, 0.0921, 0.8493], ["Zr", 0.9791, 0.9353, 0.2874], ["O", 0.0243, 0.1254, 0.3001], ["O", 0.5442, 0.7292, 0.9468], ["N", 0.1246, 0.8509, 0.4077], ["Ti", 0.514, 0.8074, 0.5588], ["O", 0.4173, 0.3208, 0.7406], ["O", 0.6568, 0.2424, 0.7779], ["N", 0.2216, 0.3403, 0.3016], ["Zr", 0.5475, 0.0561, 0.049], ["N", 0.375, 0.8853, 0.4923], ["Ti", 0.3218, 0.9703, 0.1881], ["N", 0.6882, 0.9832, 0.9486], ["O", 0.948, 0.305, 0.7693], ["Ti", 0.8673, 0.4769, 0.3065], ["N", 0.6578, 0.0052, 0.7], ["N", 0.5915, 0.1799, 0.4616], ["O", 0.5256, 0.2361, 0.0291], ["Zr", 0.7808, 0.9169, 0.5702], ["Zr", 0.6234, 0.3438, 0.1439], ["Ti", 0.4483, 0.4654, 0.6435], ["Ti", 0.0475, 0.0072, 0.0052], ["N", 0.9963, 0.7674, 0.9816], ["O", 0.4314, 0.6057, 0.0964], ["O", 0.1859, 0.2759, 0.8318], ["Zr", 0.8246, 0.8585, 0.0307], ["O", 0.149, 0.9539, 0.1525], ["Zr", 0.0102, 0.7263, 0.4987], ["Zr", 0.1787, 0.4621, 0.4308], ["N", 0.2809, 0.0922, 0.3259], ["N", 0.862, 0.2843, 0.4176], ["O", 0.2089, 0.8719, 0.6959], ["O", 0.5687, 0.6657, 0.2747], ["O", 0.0995, 0.3523, 0.5634], ["O", 0.3827, 0.4219, 0.9811], ["O", 0.5869, 0.4491, 0.528], ["O", 0.3156, 0.5669, 0.3286], ["Zr", 0.2994, 0.4675, 0.1529], ["Ti", 0.496, 0.7629, 0.1191], ["O", 0.1668, 0.5892, 0.1202], ["N", 0.6828, 0.7652, 0.6453], ["O", 0.3739, 0.5657, 0.7614], ["Zr", 0.2458, 0.2666, 0.6526], ["O", 0.2764, 0.7517, 0.9075], ["Ti", 0.6373, 0.046, 0.3513], ["Zr", 0.2324, 0.6843, 0.7301], ["O", 0.6033, 0.5058, 0.7568], ["Zr", 0.1651, 0.1982, 0.1958], ["O", 0.8828, 0.0769, 0.6472], ["O", 0.0468, 0.1711, 0.0381], ["O", 0.1701, 0.0076, 0.8821], ["O", 0.184, 0.6407, 0.544], ["Zr", 0.3922, 0.2387, 0.3883], ["O", 0.7854, 0.6049, 0.4443], ["N", 0.4613, 0.6502, 0.5207], ["Zr", 0.0412, 0.9671, 0.727], ["N", 0.6342, 0.8919, 0.4333], ["Zr", 0.5054, 0.5257, 0.3685], ["O", 0.8759, 0.8279, 0.4177], ["O", 0.8459, 0.5559, 0.7311], ["O", 0.8252, 0.256, 0.9477], ["O", 0.647, 0.4538, 0.9872], ["O", 0.7802, 0.3572, 0.6177], ["Zr", 0.7636, 0.3944, 0.8296], ["Zr", 0.3366, 0.9284, 0.858], ["Zr", 0.5244, 0.1427, 0.6891], ["Zr", 0.7409, 0.7412, 0.3027], ["O", 0.8089, 0.5842, 0.2066], ["Ti", 0.869, 0.1997, 0.2691], ["O", 0.7786, 0.7436, 0.8858], ["O", 0.8878, 0.7977, 0.2013], ["N", 0.1, 0.6058, 0.8321], ["O", 0.688, 0.4179, 0.32], ["O", 0.5063, 0.0407, 0.2367], ["Zr", 0.782, 0.1011, 0.8319], ["O", 0.0111, 0.5461, 0.3894], ["Zr", 0.0202, 0.3285, 0.942], ["N", 0.3428, 0.3961, 0.524], ["N", 0.3594, 0.1445, 0.5674]]}, "structure_after_r2scan": {"lattice_angstrom": [[10.995, 0.263, 0.047], [0.263, 10.977, 0.051], [0.047, 0.051, 10.791]], "sites_fractional": [["O", 0.6371, 0.8609, 0.1617], ["O", 0.2691, 0.1418, 0.0763], ["O", 0.9118, 0.0083, 0.1241], ["O", 0.7151, 0.1599, 0.2123], ["N", 0.475, 0.3739, 0.2484], ["O", 0.8942, 0.4924, 0.9033], ["Zr", 0.6297, 0.8331, 0.8093], ["Zr", 0.3518, 0.2359, 0.9361], ["Zr", 0.7277, 0.5807, 0.6125], ["O", 0.1201, 0.1136, 0.6225], ["Zr", 0.2289, 0.0136, 0.4826], ["O", 0.355, 0.8194, 0.2347], ["N", 0.4184, 0.9286, 0.035], ["Zr", 0.5013, 0.5509, 0.9299], ["Zr", 0.9532, 0.2529, 0.6147], ["O", 0.8261, 0.0236, 0.378], ["Ti", 0.9321, 0.6485, 0.8369], ["O", 0.9427, 0.3338, 0.2333], ["N", 0.9276, 0.9981, 0.8893], ["O", 0.4559, 0.8323, 0.735], ["Ti", 0.7033, 0.3119, 0.4873], ["Ti", 0.1413, 0.6782, 0.992], ["Zr", 0.2965, 0.7468, 0.4061], ["O", 0.169, 0.3737, 0.0682], ["N", 0.9491, 0.8367, 0.6555], ["N", 0.394, 0.1009, 0.8041], ["Zr", 0.9784, 0.9216, 0.2896], ["O", 0.0251, 0.1114, 0.303], ["O", 0.552, 0.7253, 0.9573], ["N", 0.1248, 0.8568, 0.4107], ["Ti", 0.5162, 0.8098, 0.5511], ["O", 0.4324, 0.3191, 0.7389], ["O", 0.6655, 0.2412, 0.7317], ["N", 0.2323, 0.3426, 0.3055], ["Zr", 0.5677, 0.024, 0.075], ["N", 0.3689, 0.8899, 0.4938], ["Ti", 0.2915, 0.9778, 0.1727], ["N", 0.6882, 0.9694, 0.9395], ["O", 0.9311, 0.2803, 0.8019], ["Ti", 0.8655, 0.4786, 0.3152], ["N", 0.6561, 0.9989, 0.6969], ["N", 0.6022, 0.1764, 0.4697], ["O", 0.5148, 0.2029, 0.0379], ["Zr", 0.7878, 0.9188, 0.5689], ["Zr", 0.6227, 0.316, 0.1355], ["Ti", 0.4527, 0.4603, 0.648], ["Ti", 0.0389, 0.0441, 0.0088], ["N", 0.997, 0.76, 0.9562], ["O", 0.4137, 0.6137, 0.0921], ["O", 0.1951, 0.2942, 0.8296], ["Zr", 0.8419, 0.863, 0.0151], ["O", 0.1352, 0.9412, 0.1382], ["Zr", 0.0066, 0.7172, 0.5236], ["Zr", 0.179, 0.4666, 0.438], ["N", 0.2639, 0.0896, 0.307], ["N", 0.8605, 0.2542, 0.4495], ["O", 0.2062, 0.8612, 0.7039], ["O", 0.5751, 0.6596, 0.2484], ["O", 0.1027, 0.3483, 0.5679], ["O", 0.3895, 0.4134, 0.9861], ["O", 0.5874, 0.4445, 0.5336], ["O", 0.3239, 0.5657, 0.3343], ["Zr", 0.3029, 0.4713, 0.1582], ["Ti", 0.4847, 0.7628, 0.1201], ["O", 0.1669, 0.6052, 0.1404], ["N", 0.6875, 0.764, 0.6391], ["O", 0.392, 0.5719, 0.7691], ["Zr", 0.2615, 0.2653, 0.6501], ["O", 0.2698, 0.7504, 0.9106], ["Ti", 0.6447, 0.0475, 0.3576], ["Zr", 0.24, 0.6744, 0.7382], ["O", 0.626, 0.516, 0.7688], ["Zr", 0.1378, 0.2275, 0.1997], ["O", 0.8848, 0.0784, 0.6544], ["O", 0.0282, 0.2085, 0.0277], ["O", 0.1612, 0.0095, 0.8858], ["O", 0.1857, 0.6441, 0.5487], ["Zr", 0.3984, 0.2156, 0.3558], ["O", 0.7425, 0.5925, 0.4256], ["N", 0.4691, 0.6597, 0.5041], ["Zr", 0.0423, 0.9713, 0.7343], ["N", 0.6374, 0.8879, 0.4269], ["Zr", 0.5245, 0.5257, 0.3627], ["O", 0.8771, 0.7993, 0.4195], ["O", 0.9046, 0.6073, 0.6618], ["O", 0.7464, 0.2374, 0.9588], ["O", 0.6439, 0.4484, 0.0025], ["O", 0.8032, 0.3907, 0.6281], ["Zr", 0.7536, 0.3788, 0.8422], ["Zr", 0.3296, 0.9305, 0.8479], ["Zr", 0.529, 0.139, 0.6642], ["Zr", 0.7328, 0.7471, 0.2983], ["O", 0.8254, 0.58, 0.2036], ["Ti", 0.8715, 0.1885, 0.2924], ["O", 0.7841, 0.7345, 0.8795], ["O", 0.8763, 0.8012, 0.1929], ["N", 0.117, 0.5754, 0.8472], ["O", 0.7017, 0.3909, 0.3202], ["O", 0.5026, 0.0735, 0.2608], ["Zr", 0.7718, 0.0983, 0.8276], ["O", 0.0016, 0.5443, 0.408], ["Zr", 0.054, 0.373, 0.9217], ["N", 0.328, 0.4211, 0.5524], ["N", 0.3597, 0.1532, 0.5335]]}, "run_times": ["r²SCAN and HSE06 on the channel in our DFT code, 2 runs (3 to 12 atoms): 24 to 45 s each on 16 vCPUs (AMD EPYC, Intel Xeon).", "melt, quench and vibrations of the glass with PET-MAD, 6 runs (104 atoms): 1,508 to 2,267 s each on 4 vCPUs (AMD EPYC).", "r²SCAN relaxation of the glass in our DFT code, 6 runs (104 atoms): 190 to 417 s each on 16 vCPUs (AMD EPYC).", "levels of the glass in our DFT code, once with HSE06 and twice with dielectric-dependent PBE0, 6 runs (104 atoms): 248 to 750 s each on 16 vCPUs (AMD EPYC).", "melt and quench of the film with PET-MAD, 16 runs (132 atoms): 937 to 2,242 s each on 4 vCPUs (AMD EPYC, Intel Xeon).", "relaxation of the sheet on the film with PET-MAD and D3, 16 runs (168 atoms): 488 to 747 s each on 4 vCPUs (AMD EPYC).", "r²SCAN+rVV10 relaxation of the stack in our DFT code, 16 runs (168 atoms): 100 to 163 s each on 16 vCPUs (AMD EPYC)."]}